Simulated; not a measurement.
{"formula": "K2Y4Cu4Se9", "space_group": "C2/m", "property": "orbital make-up of the electronic states", "method": {"name": "r²SCAN, with Löwdin's projections of the states", "program": "our DFT code", "known_error": "In our tests on 61 crystals, our DFT code and VASP agreed within 0.05 eV on a centre and 1 point on a share nine times in ten, but another choice of orbitals often changes a share by 10 to 60% of itself, and typically moves a centre by 0.1 eV, or by 0.3 for an early metal's d and 0.7 for a metal's p."}, "notes": ["Our DFT code projects the states on free atoms' orbitals, made orthogonal by Löwdin's method, and our own script averages over energy, so counts and shares are approximate.", "A shell's centre is the mean energy of the middle 80% of its filled states, over all its element's atoms, and its marks are the means around their 10% and 90% points. Its count includes its share of the bonds, so a formally empty shell has one too.", "Energies are from the valence-band top, and states are counted down to −12 eV, or −17 for K 3p, Y 4d and Se 4p. A shell may have gaps between its marks, so its centre is a mean and needn't be a level. Weight in a distant band can pull a mark far out, and the centre too.", "The shares of the highest filled and the lowest empty state are means over any states that are degenerate with them. Those within 0.3 eV can differ, since a flatter band nearby can outweigh that state.", "The rest of the states lies in shells that aren't named, such as most elements' outer s, or in no orbital, as between the atoms. Most metals' empty p shells aren't projected on, so their neighbours' counts and shares take in part of that weight.", "The d shell of Y is wide enough to take in part of the neighbours' states, so its weight in the filled states can be too high.", "These states are calculated without spin–orbit coupling, which would split Se 4p.", "The remaining notes are on the crystal's structure and ground state.", "r²SCAN puts Cu's and Ag's filled d levels too high, so such a compound's gap is typically 0.6 to 1.1 eV too narrow, and can close."], "values": {"filled_shells": {"K 3p": {"electrons_per_atom": 6.0, "centre_eV": -14.07, "lower_mark_eV": -14.2, "upper_mark_eV": -13.6}, "Y 4d": {"electrons_per_atom": 1.9, "centre_eV": null, "lower_mark_eV": null, "upper_mark_eV": -1.2}, "Cu 3d": {"electrons_per_atom": 9.8, "centre_eV": -1.97, "lower_mark_eV": -3.5, "upper_mark_eV": -0.9}, "Se 4p": {"electrons_per_atom": 4.9, "centre_eV": -3.03, "lower_mark_eV": -4.7, "upper_mark_eV": -1.0}}, "shares_within_0.3_eV_of_the_valence_band_top_percent": {"Se 4p": 54, "Cu 3d": 40, "Y 4d": 3, "the rest": 2}, "shares_within_0.3_eV_of_the_conduction_band_bottom_percent": {"Y 4d": 81, "Se 4p": 11, "Cu 3d": 1, "the rest": 7}, "shares_of_the_highest_filled_state_percent": {"Se 4p": 60, "Cu 3d": 38, "Y 4d": 1, "the rest": 1}, "shares_of_the_lowest_empty_state_percent": {"Y 4d": 81, "Se 4p": 9, "Cu 3d": 1, "the rest": 8}}, "structure": {"cell": {"a": 14.247, "b": 4.1, "c": 16.479, "beta": 109.28}, "sites": [["K", "4i", 0.0321, 0, 0.7679], ["Y", "4i", 0.2333, 0, 0.6041], ["Y", "4i", 0.3449, 0, 0.9445], ["Cu", "4i", 0.2405, 0, 0.2285], ["Cu", "4i", 0.4274, 0, 0.5295], ["Se", "2a", 0, 0, 0], ["Se", "4i", 0.1348, 0, 0.4238], ["Se", "4i", 0.3018, 0, 0.105], ["Se", "4i", 0.3548, 0, 0.7777], ["Se", "4i", 0.392, 0, 0.3704]], "relaxed_in": "r²SCAN", "starting_structure": "a calculated one from the Materials Project"}, "ground_state": {"method": "r²SCAN", "program": "our DFT code", "energy_above_hull_meV_per_atom": 6, "magnetic_order": "none"}, "notes_on_the_results": {"notes": ["Part of Y 4d lies far down, among the s bands, which pull its lower mark down to −11.4 eV, and can pull its centre too, which comes out at −3.73 eV, so neither is given as a value.", "The highest energy at which K 3p holds most of the states is −13.95 eV, and the next band begins 0.10 eV above that."]}, "run_times": {"this_property": ["Our DFT code, r²SCAN single point with density of states (19 atoms, 8×8×8 k-mesh, 14×14×14 k-mesh for the density of states): 5.8 min on 16 vCPUs (AMD EPYC)."]}}